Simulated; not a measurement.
{"formula": "Sr2AgAu3Bi4", "space_group": "P-4m2", "property": "Bader charges", "method": {"name": "r²SCAN+rVV10, with Bader's analysis of the density", "program": "our DFT code", "known_error": "In our tests on over 100 crystals, our DFT code's and VASP's mean charges of an element differed by 0.01 e in the median, and by about 0.3 e at most, in perchlorates, where our DFT code's match a calculation with all the electrons."}, "notes": ["Sites are numbered by element in the order of the structure's list, and are given only where an element's atoms differ by 0.05 e or more.", "A Bader charge is not an oxidation state: in a salt it's usually smaller, and in an alloy it also counts how the atoms share the space.", "Our own script averages the atoms' charges, and gives any maximum of the density on a bond between two like atoms of a non-metal or metalloid to those atoms.", "Electrons between the atoms, as in an electride, count as an atom's unless the density has a maximum there.", "The values leave out spin–orbit coupling."], "values": {"mean_charges_e": {"Sr": 1.47, "Ag": -0.14, "Au": -0.84, "Bi": -0.07}, "charges_of_unlike_sites_e": {"Au1": -0.68, "Au2": -0.92, "Bi1": 0.09, "Bi2": 0.09, "Bi3": -0.23}, "mean_basin_volumes_Å3": {"Sr": 21.7, "Ag": 22.9, "Au": 29.2, "Bi": 30.5}}, "structure": {"cell": {"a": 4.762, "c": 12.18}, "sites": [["Sr", "2g", 0, 0.5, 0.239], ["Ag", "1a", 0, 0, 0], ["Au", "1b", 0.5, 0.5, 0], ["Au", "2g", 0, 0.5, 0.6434], ["Bi", "1c", 0.5, 0.5, 0.5], ["Bi", "1d", 0, 0, 0.5], ["Bi", "2g", 0, 0.5, 0.8667]], "relaxed_in": "r²SCAN+rVV10", "starting_structure": "a calculated one from the Alexandria database"}, "ground_state": {"method": "r²SCAN+rVV10", "program": "our DFT code", "energy_above_hull_meV_per_atom": 76, "magnetic_order": "none"}, "run_times": {"this_property": ["Our DFT code, r²SCAN+rVV10 single point with Bader charges (10 atoms, 324 k-points): 55 s on 4 vCPUs (AMD EPYC)."]}}